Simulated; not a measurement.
{"reaction": "LaCp3(thf) → LaCp3 + THF", "what": "Loss of thf from tris(cyclopentadienyl)(tetrahydrofuran)lanthanum as a neutral molecule, in the gas", "ligands": {"Cp": "cyclopentadienyl", "thf": "tetrahydrofuran"}, "about": "Each species is calculated as one uncharged molecule in vacuum, in its lowest form found, whatever its form in a real solid, liquid or vapour. Molecules are chosen to fill series, and some have never been made.", "series": ["Loss of L from LaCp3L as a neutral molecule, in the gas"], "method": {"program": "The DFT code, in Gaussian basis sets, with all electrons and scalar relativity (X2C).", "structures": "Shapes, conformers and spins were searched with the learned potential OrbMol-v2. The lowest few of each spin were then relaxed in PBE0-D3(BJ), which also gave the harmonic vibrations. That used x2c-TZVPPall on C and H, and the energies' basis on other atoms.", "energies": "Single points on those structures, each with a search for lower electronic states, in x2c-TZVPPall (quadruple zeta from K on) with added diffuse functions, and with no counterpoise correction. Open shells are unrestricted, and so is a singlet where that lowers it. Each species has the spin that is lowest in ωB97M-V, which is the main method. ωB97M(2) is a double hybrid.", "thermal_terms": "An ideal gas at 1 bar, of rigid rotors with PBE0-D3(BJ)'s unscaled harmonic vibrations. The entropy of modes under about 100 cm⁻¹ is damped by Grimme's formula. Only one conformer counts, so entropies and free energies of floppy molecules are rough. All the methods share these terms, and the spin–orbit shift.", "charges_and_bond_orders": "Intrinsic charges and spin populations come from the DFT code's own form of intrinsic atomic orbitals, and bond orders are Wiberg–Mayer indices in similar orbitals.", "spin_orbit_coupling": "Its shift is that of self-consistent two-component PBE0, in a triple-zeta basis with spin–orbit core potentials on heavy atoms. A light degenerate radical has its first-order lowering instead, and a free F, Cl or Br atom has its hydride's shift plus that lowering (an atom's from the DFT code's built-in PBE atom)."}, "check_against_measurements": "This reaction counts as unchecked, as the check had too few cases like it. On 25 measured binding enthalpies of neutral ligands (mostly CO on transition metals, and amines and ethers on group 13), ωB97M-V is off by a mean of 13 kJ/mol (12%), and misses the marks that were set beforehand.", "check_of_the_search": "Of 139 random reactions that were searched again, with 2.5 times the effort and other random starts, 0 of 263 species and 2 of 32 saddles came out over 4 kJ/mol lower. The largest fall in a barrier was 41 kJ/mol (13%). The reaction enthalpies moved by a mean of 0.1 kJ/mol (0.04%). That leaves out 1 whose repeat hadn't ended.", "products_less_reactants": {"enthalpy_at_298_K_kJ_per_mol": {"ωB97M-V": 81.2, "PBE0-D3(BJ)": 70.4, "r²SCAN-D4": 72.9, "ωB97M(2)": 80.3}, "agreement": "The 4 values agree on its sign. They span 11 kJ/mol, or 13% of ωB97M-V's.", "its_parts_kJ_per_mol": {"ωB97M-V electronic energy": 87.8, "spin–orbit shift": 0.0, "PBE0-D3(BJ) zero-point energy": -5.2, "heating to 298 K": -1.4}, "PBE0-D3(BJ)_entropy_at_298_K_J_per_mol_K": 167, "ωB97M-V_Gibbs_energy_at_1_bar_kJ_per_mol": {"298 K": 31, "500 K": -4, "700 K": -39}, "D3(BJ)_dispersion's_part_of_PBE0's_value_kJ_per_mol": 28.9}, "the_broken_bond_in_PBE0-D3(BJ)": {"ligand": "thf", "distances_Å": {"La–O": 2.631}, "bond_order": 0.26, "relaxed_force_constant_N_per_m": 49, "ligand's_intrinsic_charge_e": 0.14, "ligand's_Bader_charge_e": 0.02, "electronic_energy_to_part_the_unrelaxed_fragments_kJ_per_mol": 86, "their_relaxation_afterwards_kJ_per_mol": {"the rest": -8, "the ligand": -1}}, "ceilings_on_the_rate": {"method": "A rough ceiling, as no path was searched: the equilibrium constant, times the rate at which the two products would rejoin if every collision of hard spheres 5 Å across did so, and at most kT/h. A barrier to rejoining, a change of spin or the need to line up makes the real rate lower, perhaps by powers of ten. It's the forward rate alone, in the high-pressure limit, so a small molecule at a reactor's pressure can be far slower, and a surface far faster. The rates aren't checked against measurements, and an error of 10 kJ/mol changes one 8-fold at 300 °C. The methods share their entropies, whose error can be tenfold too, and isn't in the spread.", "200 °C": {"log10_of_the_rate_per_s": {"ωB97M-V": 9.6, "PBE0-D3(BJ)": 10.8, "r²SCAN-D4": 10.6, "ωB97M(2)": 9.7}, "spread_across_methods_in_powers_of_ten": 1.2, "in_ωB97M-V": {"set_by": "the products' parting", "ΔH_kJ_per_mol": 78, "log10_of_the_prefactor_of_exp(−ΔH/RT)_per_s": 18.3}}, "300 °C": {"log10_of_the_rate_per_s": {"ωB97M-V": 11.2, "PBE0-D3(BJ)": 12.2, "r²SCAN-D4": 12.0, "ωB97M(2)": 11.3}, "spread_across_methods_in_powers_of_ten": 1.0, "in_ωB97M-V": {"set_by": "the products' parting", "ΔH_kJ_per_mol": 77, "log10_of_the_prefactor_of_exp(−ΔH/RT)_per_s": 18.2}}, "400 °C": {"log10_of_the_rate_per_s": {"ωB97M-V": 12.3, "PBE0-D3(BJ)": 13.1, "r²SCAN-D4": 12.9, "ωB97M(2)": 12.3}, "spread_across_methods_in_powers_of_ten": 0.8, "in_ωB97M-V": {"set_by": "the products' parting", "ΔH_kJ_per_mol": 75, "log10_of_the_prefactor_of_exp(−ΔH/RT)_per_s": 18.1}}}, "species": [{"species": "LaCp3(thf)", "name": "tris(cyclopentadienyl)(tetrahydrofuran)lanthanum", "formula": "C19H23LaO", "spin": "singlet", "starts_relaxed": {"by the learned potential": 56, "by DFT, until clearly higher": 1}, "in_PBE0-D3(BJ)": {"bonds_to_the_centre": [{"ligand": "Cp", "count": 1, "binds": "by 5 of its 5 possible donor atoms", "distances_Å": {"La–C": [2.816, 2.829, 2.853, 2.858, 2.874]}, "sum_of_those_bonds'_orders": 0.99, "ligand's_intrinsic_charge_e": -0.42}, {"ligand": "Cp", "count": 1, "binds": "by 5 of its 5 possible donor atoms", "distances_Å": {"La–C": [2.818, 2.819, 2.842, 2.854, 2.864]}, "sum_of_those_bonds'_orders": 1.01, "ligand's_intrinsic_charge_e": -0.41}, {"ligand": "Cp", "count": 1, "binds": "by 5 of its 5 possible donor atoms", "distances_Å": {"La–C": [2.82, 2.832, 2.842, 2.849, 2.853]}, "sum_of_those_bonds'_orders": 1.01, "ligand's_intrinsic_charge_e": -0.41}, {"ligand": "thf", "count": 1, "distances_Å": {"La–O": 2.631}, "bond_order": 0.26, "relaxed_force_constant_N_per_m": 49, "ligand's_intrinsic_charge_e": 0.14}], "angles_degrees": {"Cp–La–Cp": [117, 118], "Cp–La–O": [96, 99, 101]}, "centre's_charge_e": {"intrinsic": 1.1, "Bader": 1.91}, "dipole_moment_D": 5.28, "highest_filled_level_eV": -5.59, "orbital_gap_eV": 5.08, "zero_point_energy_kJ_per_mol": 970.0, "entropy_at_298_K_J_per_mol_K": 630, "strongest_harmonic_infrared_bands_[cm⁻¹,km/mol]": [[772, 209], [776, 300], [785, 196], [918, 66], [1040, 92]], "atoms_Å": "La 0.000 0.000 0.000; C -2.239 0.312 1.701; C -1.153 0.337 2.594; C -0.449 1.542 2.384; C -1.095 2.255 1.361; C -2.199 1.491 0.931; H -2.978 -0.471 1.625; H -0.922 -0.417 3.332; H 0.418 1.875 2.936; H -0.800 3.219 0.974; H -2.909 1.774 0.167; C -0.579 -2.634 0.932; C 0.756 -2.716 0.501; C 0.777 -2.581 -0.902; C -0.550 -2.419 -1.338; C -1.389 -2.443 -0.205; H -0.927 -2.712 1.951; H 1.617 -2.893 1.130; H 1.655 -2.611 -1.529; H -0.873 -2.302 -2.362; H -2.466 -2.361 -0.212; C 1.059 2.194 -1.464; C 1.754 1.075 -1.976; C 0.845 0.293 -2.705; C -0.417 0.915 -2.635; C -0.279 2.098 -1.882; H 1.483 3.000 -0.882; H 2.808 0.865 -1.856; H 1.072 -0.626 -3.222; H -1.325 0.566 -3.108; H -1.064 2.806 -1.664; C 3.264 0.435 3.408; C 4.063 1.267 2.414; C 3.076 1.425 1.276; O 2.291 0.221 1.275; C 2.521 -0.513 2.490; H 2.562 1.064 3.957; H 3.885 -0.094 4.130; H 4.947 0.719 2.080; H 4.387 2.227 2.813; H 3.541 1.527 0.297; H 2.408 2.276 1.439; H 3.121 -1.394 2.248; H 1.557 -0.839 2.881"}}, {"species": "LaCp3", "name": "tris(cyclopentadienyl)lanthanum", "formula": "C15H15La", "spin": "singlet", "starts_relaxed": {"by the learned potential": 32, "by DFT, until clearly higher": 1}, "in_PBE0-D3(BJ)": {"bonds_to_the_centre": [{"ligand": "Cp", "count": 3, "binds": "by 5 of its 5 possible donor atoms", "distances_Å": {"La–C": [2.808, 2.81, 2.814, 2.815, 2.832]}, "sum_of_those_bonds'_orders": 1.06, "ligand's_intrinsic_charge_e": -0.38}], "angles_degrees": {"Cp–La–Cp": [120]}, "centre's_charge_e": {"intrinsic": 1.15, "Bader": 1.88}, "dipole_moment_D": 0.01, "highest_filled_level_eV": -5.94, "orbital_gap_eV": 4.54, "zero_point_energy_kJ_per_mol": 657.5, "entropy_at_298_K_J_per_mol_K": 501, "strongest_harmonic_infrared_bands_[cm⁻¹,km/mol]": [[230, 32], [263, 60], [783, 587], [793, 90], [1039, 93]], "atoms_Å": "La 0.000 0.000 0.000; C -1.678 0.941 -2.046; C -0.981 -0.130 -2.630; C 0.368 0.259 -2.779; C 0.499 1.575 -2.300; C -0.761 1.994 -1.834; H -2.733 0.961 -1.811; H -1.404 -1.080 -2.923; H 1.156 -0.336 -3.221; H 1.406 2.159 -2.287; H -0.994 2.967 -1.423; C 2.585 -0.332 1.067; C 2.692 0.777 0.198; C 1.975 1.843 0.767; C 1.424 1.395 1.987; C 1.813 0.057 2.177; H 3.047 -1.299 0.923; H 3.238 0.803 -0.733; H 1.873 2.835 0.350; H 0.839 1.990 2.676; H 1.560 -0.564 3.022; C -1.232 -2.513 0.309; C -2.313 -1.632 0.126; C -2.390 -0.798 1.256; C -1.367 -1.179 2.152; C -0.651 -2.237 1.567; H -0.924 -3.291 -0.376; H -2.965 -1.597 -0.734; H -3.130 -0.027 1.427; H -1.177 -0.741 3.121; H 0.187 -2.757 2.007"}}, {"species": "THF", "name": "tetrahydrofuran", "formula": "C4H8O", "smiles": "C1CCOC1", "spin": "singlet"}], "run_times": ["search over shapes, conformers and spins, with the learned potential OrbMol-v2, 3 runs (13 to 44 atoms): 16 to 866 s each on 4 vCPUs (AMD EPYC).", "PBE0-D3(BJ) relaxations and vibrations, in the DFT code (44 atoms): 698 s on 32 vCPUs (AMD EPYC).", "single points in four functionals, with PBE0's charges and bond orders, in the DFT code (44 atoms): 377 s on 32 vCPUs (AMD EPYC).", "PBE0-D3(BJ) relaxations and vibrations, in the DFT code (31 atoms): 278 s on 16 vCPUs (AMD EPYC).", "single points in four functionals, with PBE0's charges and bond orders, in the DFT code (31 atoms): 197 s on 16 vCPUs (AMD EPYC).", "PBE0-D3(BJ) relaxations and vibrations, in the DFT code (13 atoms): 22 s on 4 vCPUs (AMD EPYC).", "single points in four functionals, with PBE0's charges and bond orders, in the DFT code (13 atoms): 46 s on 4 vCPUs (AMD EPYC).", "PBE0 single points without and with spin–orbit coupling, in the DFT code, 2 runs (31 to 44 atoms): 15 to 57 s each on 16 vCPUs (AMD EPYC).", "PBE0 single points without and with spin–orbit coupling, in the DFT code (13 atoms): 5 s on 4 vCPUs (AMD EPYC).", "PBE0-D3(BJ) single points of the two unrelaxed fragments, in the DFT code (31 atoms): 39 s on 16 vCPUs (AMD EPYC)."]}